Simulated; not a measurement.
{"formula": "Ag2AlBSe4", "space_group": "I-4", "property": "point defect", "of": {"defect": "B vacancy"}, "method": {"name": "r²SCAN supercell at one k-point, searched from several starting structures in PBEsol, corrected for its size, and set against HSE06's band edges", "program": "VASP 6.6.1, with our DFT code for the band edges and the permittivity, and pydefect 0.10.1 for the correction"}, "notes": ["Charges from +3 to −3 were calculated, in a supercell of 48 atoms whose images lie 10.6 Å apart. There, at one mean-value k-point, away from Γ, VASP relaxed 32 defect structures with PBEsol, and then, with r²SCAN, the best at each charge that the defect held. A relaxation stops, often at its first step in the second functional, once it is predicted to gain under 4 meV more in the first or 8 meV in the second, and that gain is counted. One that runs out of steps may have up to 50 meV left. The size correction (after Kumagai and Oba) uses a static permittivity of 8.7 to 9.8 by axis.", "At a charge of −1 or above, the vacancy's holes can bond the anions around it in many ways. So further starting structures brought those anions together, or moved one towards the empty site. The most promising new structures, if any, were also relaxed in r²SCAN, and count where it finds them clearly lower. A still lower one isn't ruled out.", "The remaining notes are on the crystal's structure and ground state.", "r²SCAN puts Cu's and Ag's filled d levels too high, so such a compound's gap is typically 0.6 to 1.1 eV too narrow, and can close."], "caution": "Some of these results are doubtful; see the notes after them.", "values": {"host_band_gap_eV": 2.36, "stable_charges": [0, -1, -2, -3], "further_charges_may_be_stable": true, "transition_levels": [{"charges": "0/-1", "above_valence_band_eV": null, "below_conduction_band_eV": null}, {"charges": "-1/-2", "above_valence_band_eV": null, "below_conduction_band_eV": null}, {"charges": "-2/-3", "above_valence_band_eV": null, "below_conduction_band_eV": null}], "formation_energy_with_fermi_level_at_valence_band_top_eV": {"+3": 2.23, "+2": 2.49, "+1": 2.21, "0": null, "-1": 2.6, "-2": null, "-3": 4.96}, "formation_energy_with_fermi_level_in_mid_gap_eV": null, "growth_for_these_energies": {"favours_the_defect": "most", "chemical_potentials_from_elements_at_0_K_eV": {"B": -0.37}, "in_equilibrium_with": ["the phases into which the crystal would decompose, in its place", "solid BSe from our own calculations", "solid BSe₂ from the Materials Project"]}, "unpaired_electrons": {"0": 1, "-1": 0, "-2": 1, "-3": 0}}, "structure": {"cell": {"a": 5.87, "c": 10.145}, "sites": [["Ag", "2a", 0, 0, 0], ["Ag", "2c", 0, 0.5, 0.25], ["Al", "2b", 0, 0, 0.5], ["B", "2d", 0, 0.5, 0.75], ["Se", "8g", 0.191, 0.2773, 0.635]], "relaxed_in": "r²SCAN", "starting_structure": "a calculated one from the Alexandria database"}, "ground_state": {"method": "r²SCAN", "program": "our DFT code", "energy_above_hull_meV_per_atom": 37, "magnetic_order": "none"}, "notes_on_the_results": {"notes": ["Aligned by the mean electrostatic potential, HSE06's valence-band top lies 0.41 eV below r²SCAN's, and its conduction-band bottom 0.17 eV above r²SCAN's, whose gap is 1.78 eV with the supercell's settings. Unless it is said below, a deep level stays put while those edges move, so its depth changes by that edge's shift.", "No positive state was found to be stable in the gap (though the crossing (+1/0) lies only 0.37 eV inside the valence band). It isn't clear whether one of its orbitals shifts with a band edge from r²SCAN to HSE06, which leaves its acceptor level (between 0.35 and 0.77 eV above the valence-band top), its formation energy, its level (−1/−2) and its level (−2/−3) unsettled.", "At a charge of −3, its 4 nearest Se (at first 2.08 Å away) move about 0.1 Å outwards. At a charge of −2, with one unpaired electron and 41% of the atoms' spin on three Se, its 4 nearest Se (at first 2.08 Å away) move about 0.05 Å outwards. At a charge of −1, its 4 nearest Se (at first 2.08 Å away) move by up to 0.2 Å outwards and 0.3 Å inwards, and two Se have formed a bond of 2.50 Å. At a charge of 0, with one unpaired electron and 52% of the atoms' spin on three Se and one Ag, its 4 nearest Se (at first 2.08 Å away) move by up to 0.2 Å outwards and 0.3 Å inwards, and two Se have formed a bond of 2.49 Å.", "At a charge of +1 it or the atoms near it can rearrange, but the best such structure that was found misses being stable by 0.37 eV where it comes nearest: one Se atom nearby moves 1.3 Å towards the site, and then has 2 Se at 2.46 to 2.48 Å and 1 Al at 2.64 Å.", "These energies put the crystal 37 meV per atom above its competing phases of other formulas, so it is taken as level with them, which narrows the chemical potentials' range or fixes them.", "At a charge of −1 the defect can capture an electron from the conduction-band bottom, which frees 1.49 eV. Its luminescence isn't settled, since its level (−1/−2) turns on whether one of its orbitals moves with a band edge, which is in doubt, so these numbers are only for information. The atoms then move, by 15.1 amu^½ Å in mass-weighted distance, and give 1.29 eV to phonons, so the emission peaks at 0.20 eV. Of that relaxation, 0.06 eV is the correction for the cell's size, mostly for the ions' polarisation beyond it. The motion and its forces are only those within the cell. By the forces that set off that motion, the phonons' mean energy is 20 meV, and so the Huang–Rhys factor is 64. That makes the band 0.38 eV wide at half its height in the cold, and 0.62 eV at 300 K. The two states' parabolas cross 0.01 eV up, which is the classical barrier to capture without light. Any error in HSE06's gap passes into these energies.", "These further numbers aren't settled. At a charge of −2 the search for a trapped hole found one that is bound by 1.45 eV, but only 22% of it lies on its leading atom. The distortion that traps the hole costs 0.16 eV, so that its light would peak at 0.75 eV.", "These numbers aren't settled, and are only for information. With the Fermi level at the valence-band top, the formation energy came out at 1.83 eV at a charge of 0 and 3.47 eV at −2. Counted from the valence-band top, the runs put the level (0/−1) at 0.77 eV, the level (−1/−2) at 0.87 eV and the level (−2/−3) at 1.50 eV. In mid-gap the formation energy came out at 1.11 eV.", "With the Fermi level less than 0.71 eV below the conduction-band bottom its energy is below zero, so it would form until it had pushed the Fermi level back.", "At a charge of +2, where it isn't stable, the last carriers may be the band's own, which only so small a cell holds near the defect. The size correction reaches 2.0 eV, so the energy at a charge of −3 is less sure. Only the nearest neighbours are listed, so longer bonds may be left out."], "on_the_method": {"known_error": "This sort of defect wasn't checked systematically, but donors' levels deeper than 0.1 eV were 0.4 eV from measured ones on average, and anion vacancies' 0.6 eV; formation energies were 0.5 eV off for Schottky and Frenkel pairs, nearly all in halides, and a like calculation of neutral oxygen vacancies was 0.8 eV off."}}, "run_times": {"this_property": ["Our DFT code, r²SCAN single point (8 atoms, 4×4×4 k-mesh): 5 s on 4 vCPUs (AMD EPYC 9R45).", "Our DFT code, HSE06 single point with band energies (8 atoms, 4×4×4 k-mesh, bands at 1 k-point): 47 s on 16 vCPUs (AMD EPYC).", "Our DFT code, r²SCAN single point with band energies (8 atoms, 5×5×5 k-mesh, bands at 4 k-points): 10 s on 4 vCPUs (AMD EPYC).", "Our DFT code, r²SCAN DFPT Γ-point phonons, permittivity and Born charges with their ground state (8 atoms, 5×5×5 k-mesh, further k-points of its own for the field's response): 48 s on 16 vCPUs (AMD EPYC).", "pydefect, finite-size charge corrections, 48 runs: 2 to 3 s each on 4 vCPUs, summing to 1.8 min.", "Its runs, timed or not, include those on the perfect crystal, and any on an element, but not those behind its hull of competing phases."]}}